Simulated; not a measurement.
{"formula": "BiSb7Te12", "space_group": "C2/m", "property": "point defect", "of": {"defect": "Te vacancy", "site": ["Te", "8j", 0.0341, 0.3754, 0.3547]}, "method": {"name": "HSE06 supercell at one k-point, with the atoms held where r²SCAN+rVV10 left them after a search in PBEsol, and corrected for its size", "program": "VASP 6.6.1, with our DFT code for the band gap and the permittivities, and pydefect 0.10.1 for the correction", "known_error": "Seven anion vacancies' levels were 0.5 eV from measured ones on average."}, "notes": ["The remaining notes are on the crystal's structure and ground state.", "The ground state's band edges weren't searched for again with spin–orbit coupling, so its gap with that may be too wide. The ground state's two gaps alone don't show whether spin–orbit coupling has inverted the bands.", "Without spin–orbit coupling, the gap in r²SCAN+rVV10 of a compound of Pb, Bi or Po can be far wider than the real one, as it is in PbTe and Bi₂Te₃.", "With spin–orbit coupling a gap in r²SCAN+rVV10 is usually too narrow, unless the bands are inverted, so it needn't be nearer the real one than the gap without."], "caution": "Some of these results are doubtful; see the notes after them.", "structure": {"cell": {"a": 14.898, "b": 17.192, "c": 11.474, "beta": 115.62}, "sites": [["Bi", "4i", 0.1035, 0, 0.8066], ["Sb", "4i", 0.3949, 0, 0.1879], ["Sb", "8j", 0.1004, 0.2498, 0.8055], ["Sb", "8j", 0.146, 0.375, 0.1919], ["Sb", "8j", 0.1477, 0.1257, 0.1908], ["Te", "2a", 0, 0, 0], ["Te", "2b", 0, 0.5, 0], ["Te", "4g", 0, 0.2499, 0], ["Te", "4i", 0.2198, 0, 0.6411], ["Te", "4i", 0.2852, 0, 0.3531], ["Te", "8j", 0.0341, 0.3754, 0.3547], ["Te", "8j", 0.0393, 0.1284, 0.3591], ["Te", "8j", 0.215, 0.2503, 0.6455], ["Te", "8j", 0.2491, 0.3741, -0.0004]], "relaxed_in": "r²SCAN+rVV10", "starting_structure": "an ordered model of a disordered alloy, made by putting other elements into a structure from the Materials Project or the Crystallography Open Database and relaxing it with the learned potential PET-OMat"}, "values": {"host_band_gap_eV": 0.48}, "ground_state": {"method": "r²SCAN+rVV10", "program": "our DFT code", "energy_above_hull_meV_per_atom": 0, "magnetic_order": "none"}, "notes_on_the_results": {"notes": ["Charges from +2 to 0 were calculated, in a supercell of 80 atoms whose images lie 13.7 Å apart. There, at one mean-value k-point, away from Γ, VASP relaxed nine defect structures with PBEsol, and then, with r²SCAN+rVV10, the best at each charge that the defect held. A relaxation stops, often at its first step in the second functional, once it is predicted to gain under 4 meV more in the first or 8 meV in the second, and that gain is counted. One that runs out of steps may have up to 50 meV left. The size correction (after Kumagai and Oba) uses a static permittivity of 24 to over 200 by axis, from our DFT code's perturbation theory with r²SCAN. That functional gives this crystal a direct gap of only 0.34 eV, so the permittivity is a rough one, from a coarse k-mesh that avoids the points of high symmetry. Of three sites it is on the one that is lowest at a charge of +2, by 0.04 and 0.28 eV in PBEsol. Its other charges were started only there, and on another site its levels may differ. Of the nine sites that Te has, only three were calculated.", "VASP then ran HSE06 on three of the defect's structures and on the perfect cell, with the atoms held. Those are the states that were stable in r²SCAN or might become so, and the hybrid hasn't tested any other charge. The valence-band top is the perfect cell's highest level, moved by r²SCAN's step from its k-point to the true top, and the gap of 0.5 eV is HSE06's by our DFT code. These values leave out spin–orbit coupling, which narrows the ground state's gap by 0.14 eV.", "As the Fermi level rises through the gap, the defect's charge seems to go from +2 to 0. (+2/0) isn't settled: at a charge of +1, not every starting structure settled in the search for a distortion that traps its electron. Whatever that state's energy, the charges +2 and 0 cross 0.30 eV above the valence-band top and 0.18 eV below the conduction-band bottom. The charge of 0 may not be stable at all, since the state at a charge of +1 may lie lower. No negative state was found to be stable in the gap.", "Counting from the valence-band top, the study from r²SCAN+rVV10's energies, in the same gap, has (+2/0) at 0.17 eV.", "At a charge of +2, its 3 nearest Sb (at first 2.98 to 3.02 Å away) move about 0.2 Å outwards. At a charge of 0, its 3 nearest Sb (at first 2.98 to 3.02 Å away) move by up to 0.2 Å outwards and 0.3 Å inwards.", "No run was made at a negative charge, since the search stops where PBEsol shows no level of the defect's own for more electrons, so such a state isn't ruled out. Not every starting structure settled in the search for a distortion that traps an electron at a charge of +2, so a lower state at a charge of +1 may have been missed.", "These further numbers aren't settled. By HSE06's own states, at +2, +1 and 0, (+2/+1) lies 0.00 eV inside the conduction band.", "The study in r²SCAN has these doubts, which the hybrid hasn't tested. A separate search, for the crystal's doping limits, found this defect lower, with a formation energy at the valence-band top of 2.09 eV at a charge of −2, though perhaps on another site. So a stable charge or a level may be missing or wrong here."]}, "run_times": {"this_property": ["Our DFT code, r²SCAN single point (40 atoms, 8 k-points): 31 s on 4 vCPUs (Intel Xeon).", "Our DFT code, r²SCAN single point (40 atoms, 36 k-points): 30 s on 16 vCPUs (AMD EPYC).", "Our DFT code, r²SCAN single point with band energies, 4 runs (40 atoms, 3×3×3 k-mesh): from 37 s (bands at 30 k-points) to 77 s (bands at 59 k-points) on 16 vCPUs (AMD EPYC), summing to 3.2 min.", "Our DFT code, r²SCAN single point with band energies (40 atoms, 18 k-points, bands at 4 k-points): 75 s on 4 vCPUs (Intel Xeon 6975P-C).", "Our DFT code, HSE06 single point with band energies (40 atoms, 4 k-points, bands at 5 k-points): 10 min on 32 vCPUs (AMD EPYC).", "Our DFT code, r²SCAN DFPT permittivity and Born charges with their ground state (40 atoms, 9 k-points): 3.4 min on one H100 GPU.", "Our DFT code, r²SCAN DFPT Γ-point phonons with their ground state (40 atoms, 9 k-points): 11 s on one H100 GPU.", "pydefect, finite-size charge corrections, 10 runs: 2 to 4 s each on 4 vCPUs (AMD EPYC), summing to 30 s.", "Its runs, timed or not, include those on the perfect crystal, and the semilocal search for the defect's structures."]}}